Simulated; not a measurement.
{"formula": "CuAu5", "space_group": "P-62m", "property": "electric field gradients and quadrupole couplings", "method": {"name": "r²SCAN", "program": "dft", "known_error": "These runs use's own PAW data, which differ from the ground state's."}, "notes": ["The gradients are for atoms at rest. Vzz is the tensor's principal value of largest size. A coupling is the size of eQVzz/h, for the isotope's tabulated quadrupole moment Q (Stone, IAEA, INDC(NDS)-0833, 2021). A site's number counts its element's sites in the structure's order.", "Spin–orbit coupling is left out, which can move the gradients at and beside Au. In our tests it moved some heavy elements' by next to nothing, and Bi's in Bi₂Se₃ by over half."], "caution": "Some of these results are doubtful; see the notes after them.", "values": {"sites": {"Cu": {"Vzz_1e21_V_per_m2": -0.41, "asymmetry": 0.0, "isotope": "63Cu", "quadrupole_coupling_size_MHz": 2.19, "highest_NQR_line_MHz": 1.09}, "Au1": {"Vzz_1e21_V_per_m2": -2.47, "asymmetry": 0.0, "Vzz_axis": "along c", "isotope": "197Au", "quadrupole_coupling_size_MHz": 32.7, "highest_NQR_line_MHz": 16.3}, "Au2": {"Vzz_1e21_V_per_m2": 3.77, "asymmetry": 0.83, "Vzz_axis": "along c", "isotope": "197Au", "quadrupole_coupling_size_MHz": 49.8, "highest_NQR_line_MHz": 27.6}}}, "structure": {"cell": {"a": 4.95, "c": 4.721}, "sites": [["Cu", "1a", 0, 0, 0], ["Au", "2c", "1/3", "2/3", 0], ["Au", "3g", 0.3259, 0, 0.5]], "relaxed_in": "r²SCAN", "starting_structure": "a calculated one from the Alexandria database"}, "ground_state": {"method": "r²SCAN", "program": "dft", "energy_above_hull_meV_per_atom": 31, "magnetic_order": "none"}, "notes_on_the_results": {"notes": ["By Löwdin's projections in the DFT code, Au1's d orbitals hold 9.78 electrons, and dxy + dx²−y² − (dxz + dyz)/2 − dz² is 0.00, with z along the axis of Vzz; Au2's d orbitals hold 9.77 electrons, and dxy + dx²−y² − (dxz + dyz)/2 − dz² is −0.01, with z along the axis of Vzz. These counts move charge from anions to cations, so they compare only between sites with like neighbours, and to about 0.03 electron. A positive imbalance makes Vzz more positive, but uneven p orbitals, which aren't counted, often outweigh it.", "The gradient at Au1 and Au2 is less sure than the known error says. Those of linear gold(I) were 11 to 38% too small, and those of square-planar gold(III) up to 1.9 mm/s off, most of all where the measured one is near zero.", "At Cu, a coarser mesh of k-points may change the gradient by up to a quarter, or by 0.04 × 10²¹ V/m² where it is small.", "Where the asymmetry is near 1, Vzz's sign and axis say little.", "The remaining notes are on the crystal's structure and ground state.", "Another structure of this formula, one from Alexandria in space group P4/mmm, lies 30 meV per atom below the crystal."]}, "run_times": {"this_property": ["r²SCAN single point with electric field gradients (6 atoms, 17×17×17 k-mesh): 75 s on 4 vCPUs (Intel Xeon).", "r²SCAN single point with electric field gradients on a coarser k-mesh as a check (6 atoms, 2,366 k-points): 30 s on 4 vCPUs (Intel Xeon).", "r²SCAN single point (6 atoms, 1,100 k-points): 21 s on 4 vCPUs (Intel Xeon).", "Together these used 8.4 vCPU-minutes."]}}